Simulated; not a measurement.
{"formula": "BaInGe", "space_group": "P6_3/mmc", "property": "orbital make-up of the electronic states", "method": {"name": "r²SCAN, with Löwdin's projections of the states", "program": "our DFT code", "known_error": "In our tests on 61 crystals, our DFT code and VASP agreed within 0.05 eV on a centre and 1 point on a share nine times in ten, but another choice of orbitals often changes a share by 10 to 60% of itself, and typically moves a centre by 0.1 eV, or by 0.3 for an early metal's d and 0.7 for a metal's p."}, "notes": ["Our DFT code projects the states on free atoms' orbitals, made orthogonal by Löwdin's method, and our own script averages over energy, so counts and shares are approximate.", "A shell's centre is the mean energy of the middle 80% of its filled states, over all its element's atoms, and its marks are the means around their 10% and 90% points. Its count includes its share of the bonds, so a formally empty shell has one too.", "Energies are from the Fermi level, and states are counted down to −17 eV. A shell may have gaps between its marks, so its centre is a mean and needn't be a level. Weight in a distant band can pull a mark far out, and the centre too.", "Densities of states are of both spins, and are converged to about 5%, except beside narrow peaks and in dips. Those at the Fermi level are averaged over about 0.1 eV, so beside a steep edge they take in its tail.", "The rest of the states lies in shells that aren't named, such as most elements' outer s, or in no orbital, as between the atoms. Most metals' empty p shells aren't projected on, so their neighbours' counts and shares take in part of that weight.", "The empty d shell of Ba is projected on for the shares, and not for the counts.", "The d shell of Ba is wide enough to take in part of the neighbours' states, so its weight at the Fermi level can be too high.", "These states are calculated without spin–orbit coupling, which would split Ba 5p and In 5p."], "caution": "The crystal's structure or ground state is in some doubt; see the notes after the results.", "structure": {"cell": {"a": 4.608, "c": 20.589}, "sites": [["Ba", "2a", 0, 0, 0], ["Ba", "2b", 0, 0, 0.25], ["In", "4f", "1/3", "2/3", 0.1396], ["Ge", "4f", "1/3", "2/3", 0.6077]], "relaxed_in": "r²SCAN", "starting_structure": "a calculated one from the Alexandria database"}, "values": {"filled_shells": {"Ba 5p": {"electrons_per_atom": 6.0, "centre_eV": -13.89, "lower_mark_eV": -14.1, "upper_mark_eV": -13.5}, "In 5s": {"electrons_per_atom": 1.3, "centre_eV": -5.77, "lower_mark_eV": -9.2, "upper_mark_eV": -2.8}, "In 5p": {"electrons_per_atom": 2.3, "centre_eV": -2.79, "lower_mark_eV": -9.5, "upper_mark_eV": -0.5}, "Ge 4s": {"electrons_per_atom": 1.5, "centre_eV": -8.41, "lower_mark_eV": -9.7, "upper_mark_eV": -4.4}, "Ge 4p": {"electrons_per_atom": 3.3, "centre_eV": -2.34, "lower_mark_eV": -5.9, "upper_mark_eV": -0.9}}, "states_at_the_fermi_level_per_eV_per_atom": 0.45, "mean_states_per_eV_per_atom_in_ranges_from_the_fermi_level": {"−1.5 to 0 eV": 0.44, "−0.3 to 0 eV": 0.4, "0 to 0.3 eV": 0.38, "0 to 1.5 eV": 0.4}, "shares_at_the_fermi_level_percent": {"Ba 5d": 46, "In 5p": 23, "Ge 4p": 21, "In 5s": 3, "Ge 4s": 1, "the rest": 6}, "states_at_the_fermi_level_per_eV_per_atom_of_its_element": {"Ba 5d": 0.62, "In 5s": 0.041, "In 5p": 0.31, "Ge 4s": 0.013, "Ge 4p": 0.28}}, "ground_state": {"method": "r²SCAN", "program": "our DFT code", "energy_above_hull_meV_per_atom": 19, "magnetic_order": "none"}, "notes_on_the_results": {"notes": ["Within 1.5 eV of the Fermi level the density of states, per eV and atom and averaged over about 0.1 eV, is highest (1.32) at the lower end of that range. Within 1.5 eV of the Fermi level it is lowest (0.24) at −0.35 eV.", "The remaining notes are on the crystal's structure and ground state.", "Learned potentials relaxed some other structures of this formula and put them higher, and DFT didn't calculate them, so one may still be lower."]}, "run_times": {"this_property": ["Our DFT code, r²SCAN single point with density of states, 2 runs (12 atoms, 243 k-points, 1,156-point k-mesh for the density of states): 26 s each on 16 vCPUs (AMD EPYC).", "Of these, the runs added for the analysis of the shells (methods run: r²SCAN) used 6.9 vCPU-minutes.", "Of these, the runs added for the analysis of the Fermi level (methods run: r²SCAN) used 6.9 vCPU-minutes.", "A calculation may also rest on runs that weren't added for it."]}}